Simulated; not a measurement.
{"formula": "CaMg2SbN", "space_group": "P4/mmm", "property": "effective masses", "method": {"name": "r²SCAN without spin–orbit coupling or phonons, as the bare bands' conductivity masses, averaged over each edge's carriers at 300 K", "program": "The DFT code and BoltzTraP2 26.3.1", "known_error": "In our tests against HSE06 with spin–orbit coupling, r²SCAN's mean masses were 8% off for the electrons of 12 semiconductors and 13% off for the holes of nine, which were mostly too light."}, "notes": ["A carrier's mass is the harmonic mean over directions.", "The distance to the next band is the least at one k-point, among the states within 0.1 eV of the edge.", "Spin–orbit coupling on its heavy atoms can change the masses markedly.", "Spin–orbit coupling splits a degenerate valence top, and can make the holes' density-of-states mass lighter.", "The remaining notes are on the crystal's structure and ground state.", "The ground state's two gaps alone don't show whether spin–orbit coupling has inverted the bands.", "With spin–orbit coupling a gap in r²SCAN is usually too narrow, unless the bands are inverted, so it needn't be nearer the real one than the gap without."], "caution": "The crystal's structure or ground state is in some doubt; see the notes after the results.", "structure": {"cell": {"a": 4.39, "c": 4.815}, "sites": [["Ca", "1a", 0, 0, 0], ["Mg", "2e", 0, 0.5, 0.5], ["Sb", "1c", 0.5, 0.5, 0], ["N", "1b", 0, 0, 0.5]], "relaxed_in": "r²SCAN", "starting_structure": "a calculated one from the Alexandria database"}, "values": {"electron_mass_mₑ": 0.13, "electron_masses_by_direction_mₑ": {"in the ab plane": 0.094, "along c": 0.87}, "electron_density_of_states_mass_mₑ": 0.22, "effective_density_of_conduction_states_at_300_K_per_cm3": 2.7e+18, "conduction_bottom_at": "Γ", "distance_to_the_next_conduction_band_eV": 0.04, "hole_mass_mₑ": 0.22, "hole_masses_by_direction_mₑ": {"in the ab plane": 0.16, "along c": 1.0}, "hole_density_of_states_mass_mₑ": 0.58, "effective_density_of_valence_states_at_300_K_per_cm3": 1.1e+19, "valence_top_at": "Γ", "distance_to_the_next_valence_band_eV": 0.0}, "ground_state": {"method": "r²SCAN", "program": "dft", "energy_above_hull_meV_per_atom": 85, "magnetic_order": "none"}, "notes_on_the_results": {"notes": ["Two bands meet at the valence top, to within 5 meV.", "The remaining notes are on the crystal's structure and ground state.", "In r²SCAN, a gap as narrow as this crystal's is often half the real one, or less."]}, "run_times": {"this_property": ["r²SCAN single point with band energies, 7 runs (5 atoms, 250 k-points): from 5 s (bands at 1 k-point) to 11 s (bands at 320 k-points) on 4 vCPUs (AMD EPYC), summing to 58 s.", "BoltzTraP2, band interpolation and Boltzmann transport (5 atoms, 5 bands, 588 irreducible k-points): 30 s on 4 vCPUs (Intel Xeon).", "Together these used 5.9 vCPU-minutes."]}}